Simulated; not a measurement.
{"formula": "BaAg2SnGe", "space_group": "I4mm", "property": "plasma frequency and Fermi velocity", "method": {"name": "r²SCAN", "program": "The DFT code and BoltzTraP2 26.3.1", "known_error": "In our tests on 28 metals, its plasma frequencies missed the measured ones by 13% in the median and were mostly too high, most of all in the magnets Fe and FeSn, at 1.7 and 2.6 times the measured."}, "notes": ["BoltzTraP2 interpolated the bands from 153 irreducible k-points. The sums over the Fermi surface are at 300 K, without spin–orbit coupling. The plasma frequency is Drude's, unscreened. All electrons are taken to have one mean free path λ, which isn't calculated. Correlations that make electrons heavier are left out."], "values": {"plasma_frequency_eV": 5.15, "rms_fermi_velocity_1e5_m_per_s": 8.52, "resistivity_times_mean_free_path_1e-16_ohm_m2": 16.2, "lowest_plasma_frequency_eV": 4.62, "highest_plasma_frequency_eV": 6.07, "resistivity_times_mean_free_path_along_best_axis_1e-16_ohm_m2": 12.7, "resistivity_times_mean_free_path_along_worst_axis_1e-16_ohm_m2": 18.7}, "structure": {"cell": {"a": 4.733, "c": 11.143}, "sites": [["Ba", "2a", 0, 0, 0], ["Ag", "4b", 0, 0.5, 0.2394], ["Sn", "2a", 0, 0, 0.3775], ["Ge", "2a", 0, 0, 0.6214]], "relaxed_in": "r²SCAN", "starting_structure": "a calculated one from the Open Quantum Materials Database"}, "ground_state": {"method": "r²SCAN", "program": "dft", "energy_above_hull_meV_per_atom": 18, "magnetic_order": "none"}, "notes_on_the_results": {"notes": ["The plasma frequency is 4.62 eV in the ab plane and 6.07 along c, with a root mean square of 5.15. On their own k-mesh, these sums have 0.35 states per eV and atom at the Fermi level.", "The resistivity times λ is 18.7 × 10⁻¹⁶ Ω m² in the ab plane and 12.7 along c, with a harmonic mean of 16.2."]}, "run_times": {"this_property": ["r²SCAN single point with band energies, 3 runs (5 atoms, 400 k-points): from 18 s (bands at 66 k-points) to 40 s (bands at 320 k-points) on 4 vCPUs (AMD EPYC), summing to 84 s.", "BoltzTraP2, band interpolation and Boltzmann transport, 2 runs (5 atoms, 3 bands): 9 s (66 irreducible k-points) and 9 s (153 irreducible k-points) on 4 vCPUs (AMD EPYC).", "Together these used 6.8 vCPU-minutes."]}}